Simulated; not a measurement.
{"formula": "ScPtB4", "space_group": "Pbam", "property": "optical response and colour of a metal", "method": {"name": "r²SCAN", "program": "dft", "known_error": "In our tests on 21 metals, its reflectance near 633 nm missed the measured one by 4 percentage points in the median, but by 19 to 28 in copper, TiN and AuAl₂, and in an earlier test by 38 in VN."}, "notes": ["The spectrum is that of independent particles, without local fields or spin–orbit coupling. The free electrons' damping isn't calculated, but taken as 0.1 eV. The transitions between bands are smeared by 0.1 eV, and their lifetimes, which would smooth peaks and dips, are left out.", "A reflectance is a flat surface's at normal incidence, and the colour is that of its mirror reflection in daylight. They and ε are means over polarisations. The film is free-standing and has that mean ε, and the sunlight is AM1.5G. The sphere is far smaller than the wavelength, and a value for a range is a mean over photon energy. The dip is the lowest clear local minimum from 390 to 750 nm, and its place is only rough.", "The lowest plasmon is taken as the first energy at which ε₁ rises through zero with an ε₂ under 2, or under 5 if that zero is sharp. The strongest peak of energy loss can lie far higher. Over 8 eV ε₁ often grazes zero, so the plasmon can be many eV wide, and another zero could have counted. Its energy hasn't been tested against measurement."], "values": {"unscreened_plasma_energy_of_free_electrons_eV": 2.95, "polarisation_of_plasmon_and_onset": "none, as they are those of the mean ε", "lowest_plasmon_eV": 21.08, "interband_onset_eV": null, "reflectance_percent": {"450 nm": 41, "550 nm": 39, "633 nm": 39, "650 nm": 40}, "permittivity_at_633_nm": {"ε1": 4.7, "ε2": 11}, "dip_in_reflectance": {"wavelength_nm": 580, "reflectance_percent": 38}, "interband_ε2": {"0.5 eV": 43, "0.75 eV": 42, "1 eV": 29, "1.25 eV": 21, "1.5 eV": 16, "2 eV": 11, "3 eV": 14, "5 eV": 7.9}, "colour_CIELAB": {"L*": 69, "a*": 0, "b*": -3, "C*": 3}, "sunlight_absorbed_by_an_opaque_piece_percent": 51, "daylight_through_a_10_nm_film_percent": 36, "width_of_hyperbolic_range_eV": 0.0, "absorption_of_a_small_sphere_in_water_um2_per_um3": {"400 to 700 nm": 13, "700 to 1350 nm": 7.3}, "mean_interband_ε2_from_800_to_2500_nm": 30}, "structure": {"cell": {"a": 5.974, "b": 11.43, "c": 3.476}, "sites": [["Sc", "4g", 0.124, 0.1404, 0], ["Pt", "4g", 0.1321, 0.3924, 0], ["B", "4h", 0.045, 0.6911, 0.5], ["B", "4h", 0.1212, 0.5464, 0.5], ["B", "4h", 0.1289, 0.9669, 0.5], ["B", "4h", 0.1878, 0.8162, 0.5]], "relaxed_in": "r²SCAN", "starting_structure": "a calculated one from the Open Quantum Materials Database"}, "ground_state": {"method": "r²SCAN", "program": "dft", "energy_above_hull_meV_per_atom": 95, "magnetic_order": "none"}, "notes_on_the_results": {"notes": ["The free electrons' plasma energy is 2.95 eV (3.0 along a, 2.9 along b and 2.9 along c). The mean ε₁ first rises through zero at 0.55 eV, but with an ε₂ of 47 that is too damped to count as a plasmon. The lowest zero that is sharp, or has little loss, is the plasmon at 21.08 eV.", "Up to 8 eV, the mean ε₂ of the transitions between bands has a local peak of 14 at 2.9 eV. It is already over 1 at 0.3 eV, the lowest energy that is looked at, so no onset is given. A clear window, in which it stays under 1 just above the plasmon, is looked for only where the plasmon lies under 5 eV.", "At 633 nm, depending on the polarisation, it reflects 39% along a, 38% along b and 40% along c, a contrast of 3 points by the unrounded values.", "The absorption of a small sphere of it in water has no strong, clear peak between 0.5 and 5 eV, but rises to 47 μm² per μm³ by 5 eV. The sphere's plasmon needs ε₁ near −3.5 and a small ε₂.", "From 5.58 eV to 6.72 eV, ε₁ is negative for one polarisation and positive for another, and that is the widest of several such stretches. But to count as hyperbolic it has to be larger in size than ε₂ in both, and no such range is 0.05 eV wide. Within that stretch it comes nearest at 6.28 eV, where ε is 2.3 + 7.0i along a, 2.3 + 7.3i along b and −1.9 + 7.9i along c."]}, "run_times": {"this_property": ["r²SCAN single point with independent-particle optics (24 atoms, 252 k-points, 126-point k-mesh for the optics, 205 bands, k·p interpolation between the k-points): 55 s on 16 vCPUs (Intel Xeon)."]}}